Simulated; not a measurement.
{"title": "AlCH₃(g) → AlCH₃*, on H-covered GaN(0001)", "sort": "adsorption of a growth species", "process": "epitaxy on GaN from the vapour, or its doping, pretreatment or contamination", "equation": "AlCH₃(g) → AlCH₃*", "surface": "H-covered GaN(0001): the face that ends in Ga. Three top atoms in four bear H. In the equation, * marks a group on the surface.", "molecules": ["monomethylaluminium"], "series": [{"series": "adsorption of a growth species, as the reaction changes (crystal: GaN; face: (0001); cover: H; with one top atom in four uncovered)", "what_changes": "the reaction", "here": "AlCH₃(g) → AlCH₃*"}, {"series": "adsorption of a growth species, as the crystal changes (reaction: AlCH₃(g) → AlCH₃*; face: (0001); cover: H; with one top atom in four uncovered)", "what_changes": "the crystal", "here": "GaN"}, {"series": "adsorption of a growth species, as the face changes (reaction: AlCH₃(g) → AlCH₃*; crystal: GaN; cover: H)", "what_changes": "the face", "here": "(0001), with one top atom in four uncovered"}], "method": {"slab": "The slab has 8 atomic layers, and was built at the bulk's r²SCAN+rVV10 lattice constants. Its lowest two layers are held, as is the underside's ending of H on three dangling bonds in four and BF₃ on the fourth. The top's reconstruction and cover were chosen, and weren't tested against others. For this record DFT relaxed all but the 45 held atoms of the slab's 126 (Ga₄₈B₃N₄₈H₁₈F₉), in a periodic cell of 11.01 by 11.01 Å at 120° (1.05 nm²) that is 27.5 Å high.", "dft": "Plane-wave PAW DFT in our DFT code, with a cutoff of 570 eV (around which the plane waves fade out), a 2×2 mesh of k-points shifted from Γ by 0.5 and 0.5 of a step, Gaussian smearing of 0.02 eV and a dipole correction. Each gas is one molecule in a box, at the same cutoff. Structures were converged on r²SCAN+rVV10's own forces, to 0.03 eV/Å unless a doubt says otherwise, by our optimiser, in which a learned potential only chooses the next point. Each energy is then a single point with a search for lower electronic states, magnetic ones included. The values in HSE06-D3(BJ), rev-vdW-DF2, RPBE and ωB97M-V are such single points on r²SCAN+rVV10's structures, and not those methods' own minima or saddles. RPBE has no dispersion term, so can put a state that dispersion binds, as it does a large adsorbed molecule, far too high.", "search": "Where a state's sites or forms were searched, that was done with the potential PET-MAD (PET-MAD-S 1.6, learned from r²SCAN without spin), with D3(BJ) added. DFT relaxed the lowest few, and its lowest is given, passing over any that were seen to have split or swapped atoms. A lower form may exist."}, "known_errors": ["This sort of step hasn't been checked against measurements. Where 17 of our saddles' energies from the gas were set against experiments, mostly for small molecules on silicon and metals, r²SCAN+rVV10 was off by 0.38 eV on average (70% of their mean size), and too low in 16. On the same structures the error was 0.30 eV (55%) in rev-vdW-DF2, 0.28 eV (51%) in RPBE.", "On our structures, mostly of non-metals, VASP's single points repeated 133 of r²SCAN+rVV10's barriers to 0.008 eV on average (1% of their mean size), and 159 reaction energies to 0.012 eV (1%). A finer k-mesh moved such values by under 0.01 eV on average (under 1%), and by 0.17 eV at most.", "Energies are electronic ones, extrapolated to no smearing, with no zero-point, thermal or entropy terms and no spin–orbit coupling. They hold for this slab and coverage, and the slab's size wasn't varied for this case."], "values": [{"quantity": "adsorption energy", "definition": "The energy with the molecule in the lowest place that was found, less that of the surface and the molecule apart, so it's negative where it binds. No path from the gas was calculated. Forms in which it takes a covering atom from the surface, which can lie lower, were passed over.", "eV": {"r²SCAN+rVV10": -3.02, "HSE06-D3(BJ)": -3.03, "rev-vdW-DF2": -2.63, "RPBE": -2.19, "ωB97M-V": -2.66}, "agreement": "The slab's 4 methods with dispersion agree on the sign, and span 0.40 eV, or 13% of r²SCAN+rVV10's value. RPBE, without dispersion, has the same sign as r²SCAN+rVV10."}], "states": {"about": "All of these are r²SCAN+rVV10's, unless a key names another method. An atom's number is its place in the cell, and a bonded neighbour is any atom within about 1.3 times the sum of the covalent radii, which at a saddle can be a mere contact. A slab's gap and edges are those of the whole thin slab at its k-points, surface states and underside included, so they aren't the material's own. Those points omit Γ, so they can overstate even the slab's gap, and serve only to compare states. Where a molecule has no bound empty level, its LUMO is a state of its box. The dipole is the whole cell's, and is positive where its positive end is on top.", "each": [{"state": "the surface", "formula": "Ga₄₈B₃N₄₈H₁₈F₉", "forms_relaxed_by_dft": 1, "gap_eV": {"r²SCAN+rVV10": 3.24, "HSE06-D3(BJ)": 4.14}, "band_edges_from_the_vacuum_eV": {"r²SCAN+rVV10": {"highest_filled": -7.14, "lowest_empty": -3.9}, "HSE06-D3(BJ)": {"highest_filled": -7.66, "lowest_empty": -3.53}}, "dipole_e_Å": 0.64}, {"state": "AlCH₃ in the gas", "formula": "AlCH₃", "bonded_neighbours_Å": {"Al1": "C2 1.98", "C2": "H4 1.10, H3 1.10, H5 1.10, Al1 1.98"}, "bader_charges_e": {"Al1": 0.81, "C2": -0.78}, "homo_lumo_gap_eV": {"r²SCAN+rVV10": 2.89, "HSE06-D3(BJ)": 3.46}}, {"state": "AlCH₃ on the surface", "formula": "AlGa₄₈B₃CH₂₁N₄₈F₉", "forms_relaxed_by_dft": 6, "bonded_neighbours_Å": {"Al127": "H121 1.84, H125 1.84, C128 1.94, Ga10 2.48", "C128": "H129 1.09, H131 1.09, H130 1.09, Al127 1.94"}, "bader_charges_e": {"Al127": 2.05, "C128": -0.76}, "gap_eV": {"r²SCAN+rVV10": 2.65, "HSE06-D3(BJ)": 3.37}, "band_edges_from_the_vacuum_eV": {"r²SCAN+rVV10": {"highest_filled": -6.01, "lowest_empty": -3.36}, "HSE06-D3(BJ)": {"highest_filled": -6.38, "lowest_empty": -3.01}}, "dipole_e_Å": 0.96, "positions_Å": "Ga10 3.67 6.35 16.52; H121 6.06 4.79 17.98; H125 3.82 3.50 17.98; Al127 4.36 5.15 18.59; C128 4.47 4.98 20.52; H129 4.96 4.06 20.82; H130 5.02 5.82 20.94; H131 3.47 4.99 20.96"}]}, "run_times": ["relaxations with the learned potential PET-MAD and D3(BJ) (131 atoms): 94 s on 8 vCPUs (AMD EPYC).", "r²SCAN+rVV10 relaxation in our DFT code, with the learned potential PET-MAD choosing the steps, 7 runs (126 to 131 atoms): 93 to 1,552 s each on 16 vCPUs (AMD EPYC, Intel Xeon).", "r²SCAN+rVV10 single point in our DFT code, with a search for lower electronic states, 7 runs (126 to 131 atoms): 198 to 446 s each on 16 vCPUs (AMD EPYC, AMD EPYC 9755, Intel Xeon, Intel Xeon Platinum 8488C).", "rev-vdW-DF2 single point in our DFT code, with a search for lower electronic states, 2 runs (126 to 131 atoms): 119 to 473 s each on 16 vCPUs (AMD EPYC, Intel Xeon).", "RPBE single point in our DFT code, with a search for lower electronic states, 2 runs (126 to 131 atoms): 125 to 152 s each on 16 vCPUs (AMD EPYC, Intel Xeon).", "HSE06-D3(BJ) single point in our DFT code, with a search for lower electronic states (126 atoms): 26 s on one H200.", "ωB97M-V single point in our DFT code, with a search for lower electronic states (126 atoms): 62 s on one H200.", "r²SCAN+rVV10 relaxation of a molecule in our DFT code, with the learned potential PET-MAD choosing the steps (5 atoms): 22 s on 8 vCPUs (AMD EPYC).", "r²SCAN+rVV10 single point of a molecule in our DFT code, with a search for lower electronic states (5 atoms): 33 s on 8 vCPUs (AMD EPYC).", "rev-vdW-DF2 single point of a molecule in our DFT code, with a search for lower electronic states (5 atoms): 14 s on 8 vCPUs (AMD EPYC).", "RPBE single point of a molecule in our DFT code, with a search for lower electronic states (5 atoms): 26 s on 8 vCPUs (Intel Xeon).", "HSE06-D3(BJ) single point of a molecule in our DFT code, with a search for lower electronic states (5 atoms): 14 s on 8 vCPUs (AMD EPYC).", "ωB97M-V single point of a molecule in our DFT code, with a search for lower electronic states (5 atoms): 36 s on 8 vCPUs (AMD EPYC).", "HSE06-D3(BJ) single point in our DFT code, with a search for lower electronic states (131 atoms): 2,112 s on 16 vCPUs (AMD EPYC 9755).", "a run of our DFT code that needed more memory (131 atoms): 1,193 s on 16 vCPUs (AMD EPYC).", "ωB97M-V single point in our DFT code, with a search for lower electronic states (131 atoms): 3,194 s on 32 vCPUs (AMD EPYC 9755)."]}